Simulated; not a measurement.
{"material": "amorphous In₁₀Ge₅S₈₅", "nominal_atomic_percent": {"Ge": 5.0, "In": 10.0, "S": 85.0}, "how_its_cells_were_made": "A learned potential (a NEP) cooled 6 melts of about 100 atoms (starting temperature 1200 K) at 0.7 K/ps, under 0.3 GPa, and another, PET-MAD, annealed them. VASP, in r²SCAN+rVV10 without spin, then relaxed each glass's atoms and volume at 0 K. The melts were cooled under a load, which was chosen to bring six trial glasses near their measured densities. So fast a quench leaves more disorder than a real glass has, and the composition may really crystallise or unmix.", "cell": "Number 2 of 6. One cell's values scatter about the glass's.", "atoms_in_the_cell": {"Ge": 5, "In": 10, "S": 85}, "structure": {"method": "A learned potential's quench, last relaxed in r²SCAN+rVV10 by our DFT code.", "cubic_cell_side_angstrom": 13.8, "positions_angstrom": {"Ge": [[11.99, 9.07, 10.41], [9.48, 10.1, 4.63], [11.72, 6.52, 1.51], [11.1, 6.43, 12.4], [1.53, 11.22, 5.8]], "In": [[1.04, 10.25, 12.17], [1.8, 7.9, 1.62], [1.7, 0.69, 13.12], [4.31, 9.31, 13.48], [1.99, 11.88, 1.76], [7.62, 6.14, 13.08], [12.46, 12.93, 1.48], [9.85, 8.5, 7.8], [13.79, 0.19, 4.91], [12.7, 10.04, 3.56]], "S": [[2.12, 8.1, 12.93], [9.32, 3.82, 6.71], [4.54, 13.37, 2.1], [2.53, 12.12, 13.05], [11.98, 12.54, 3.88], [5.03, 10.76, 11.61], [13.57, 5.15, 6.08], [9.29, 5.89, 11.28], [6.57, 5.69, 6.97], [13.07, 9.41, 8.46], [0.58, 3.6, 9.13], [6.96, 2.12, 10.66], [10.71, 0.71, 7.73], [4.8, 4.41, 6.99], [8.49, 12.2, 4.75], [12.44, 10.64, 11.88], [12.2, 6.64, 6.1], [10.39, 9.68, 2.7], [10.97, 10.03, 6.22], [10.53, 12.63, 8.79], [6.34, 0.11, 10.78], [4.15, 7.06, 9.93], [12.41, 2.33, 4.64], [13.63, 10.68, 1.25], [1.63, 2.36, 5.44], [2.1, 12.67, 4.17], [7.93, 9.99, 13.56], [8.56, 6.19, 2.66], [13.4, 0.6, 11.65], [5.46, 11.05, 4.46], [2.92, 1.96, 6.87], [5.29, 1.58, 4.61], [2.11, 10.33, 9.91], [7.89, 8.53, 4.88], [6.83, 11.85, 5.85], [8.3, 2.59, 3.9], [0.1, 13.19, 10.17], [0.69, 0.55, 1.59], [1.86, 0.27, 9.13], [2.81, 1.33, 10.49], [7.49, 13.21, 0.58], [12.52, 1.42, 8.13], [8.31, 2.2, 5.92], [7.51, 8.59, 6.88], [0.2, 12.53, 6.98], [3.98, 5.04, 5.26], [9.84, 9.32, 10.11], [4.16, 1.46, 2.91], [8.56, 12.37, 8.86], [4.37, 0.61, 6.17], [5.32, 5.4, 12.52], [3.27, 2.58, 13.44], [9.97, 2.29, 11.91], [10.84, 1.63, 13.57], [11.44, 2.21, 2.87], [5.21, 5.39, 10.47], [9.62, 1.25, 3.1], [5.44, 8.49, 9.2], [0.74, 9.33, 5.03], [10.71, 13.33, 13.61], [13.42, 7.34, 2.71], [1.86, 4.43, 2.05], [10.46, 5.75, 3.22], [1.75, 3.94, 0.08], [6.68, 8.44, 0.34], [3.39, 10.73, 6.99], [7.95, 4.67, 8.02], [10.58, 7.92, 0.18], [2.72, 6.66, 5.79], [5.45, 13.49, 0.27], [7.88, 2.58, 12.39], [7.83, 11.35, 1.34], [12.47, 2.94, 9.62], [7.99, 12.75, 10.85], [3.24, 5.97, 2.22], [12.1, 4.93, 13.77], [3.48, 9.79, 2.04], [1.83, 3.38, 10.65], [4.47, 9.69, 5.59], [1.16, 8.78, 8.98], [6.38, 9.5, 10.72], [1.43, 5.92, 7.15], [11.06, 6.3, 7.78], [7.9, 4.77, 1.34], [12.75, 7.05, 11.05]]}}, "density": {"method": "The volume that VASP's r²SCAN+rVV10 gave after the learned potential's quench.", "known_error": "It was about 4% under the measured density in 32 chalcogenide glasses and films.", "g_per_cm3": 2.68}, "thermal_conductivity": {"method": "Calculated by the harmonic theory of Allen and Feldman, in r²SCAN+rVV10 without spin, by our plane-wave PAW DFT code. That relaxed the cell's atoms again at its volume, to 0.003 eV/Å, and found its force constants by perturbation theory, at 300 eV and Γ. They were interpolated to 4×4×4 wavevectors. The long-ranged forces of the Born charges are left out in this cell, where the filled and empty levels at that k-point, which may be a defect's, lie within 0.5 eV, and the levels there are smeared by 0.05 eV. A mode's diffusivity sums its couplings to the others by the heat flux, and we gave that sum's delta function a Gaussian's standard deviation of 0.62 meV, which is four spacings of the lower half of the modes. The modes have Bose–Einstein statistics, and the structure is frozen at every temperature. Anharmonicity, the long free paths of sound waves, any electrons' heat and a film's interfaces are left out.", "known_error": "It usually reads low, and it failed its check on changes. For about 35 chalcogenide glasses and films at room temperature, it gave a median of about 0.75 of the measured value, and 0.6 to 1.15 for eight in ten. Most bulk selenides read about 0.7, as did Ge₂Sb₂Te₅, the best-measured film, while one laboratory's films and two Te-rich glasses mostly read high. It followed the changes among bulk Ge–Ga–Se glasses, but among like tellurides it did worse than assuming none. Other temperatures are unchecked, and many such glasses soften or crystallise below 600 K.", "cautions": ["Some of these results are doubtful; see the notes after them."], "at_300_k_w_per_m_k": 0.174, "along_x_y_and_z_at_300_k_w_per_m_k": [0.197, 0.156, 0.17], "by_temperature_w_per_m_k": {"100 K": 0.152, "150 K": 0.164, "200 K": 0.17, "250 K": 0.173, "300 K": 0.174, "400 K": 0.176, "500 K": 0.177, "600 K": 0.178}, "notes_on_the_results": {"cautions": ["In this cell, some interpolated modes away from Γ are imaginary, and are left out."]}}, "run_times": ["r²SCAN+rVV10 relaxation, perturbation theory and Allen–Feldman sums in our DFT code (100 atoms): 561 s on 16 vCPUs (AMD EPYC)."]}